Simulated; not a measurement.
{"title": "Selective deposition: binding and first reactions of tBuCOOH [pivalic acid] on bare Cu(111)", "notation": "A star marks what is bound to the surface.", "series": [{"series": "Selective deposition: tBuCOOH [pivalic acid] on each surface", "what_changes": "the surface"}, {"series": "Selective deposition: each inhibitor on bare Cu(111)", "what_changes": "the inhibitor"}], "method": {"slab": "The slab was cut from the bulk crystal, with 4 atomic layers. The lowest 2 are held at the bulk's places. For this record DFT relaxed all but the 32 held atoms of the slab's 64 (Cu₆₄), in a periodic cell of 10.07 by 10.07 Å at 120° (0.88 nm²) that is 25 Å high.", "dft": "Plane-wave PAW DFT, with a cutoff of 540 eV (around which the plane waves fade out), a 4×4 mesh of k-points shifted from Γ by 0.5 and 0.5 of a step, Gaussian smearing of 0.2 eV and a dipole correction. Each gas is one molecule in a box, at the same cutoff. Structures were converged on r²SCAN+rVV10's own forces, to 0.03 eV/Å unless a doubt says otherwise, by our optimiser, in which a learned potential only chooses the next point. Each energy is then a single point with a search for lower electronic states, magnetic ones included. The values in optB88-vdW, rev-vdW-DF2 and RPBE are such single points on r²SCAN+rVV10's structures, and not those methods' own minima or saddles. RPBE has no dispersion term, so can put a state that dispersion binds, as it does a large adsorbed molecule, far too high.", "search_for_poses": "Poses of the whole molecule were proposed by the learned potential PET-MAD-S 1.6.0 and another learned potential, from 240 starts and by brief heating. DFT relaxed 6 of the lowest. The bound state is the lowest that stayed whole, of those and of the reactions' own starts, and a lower one may exist.", "search_for_reactions": "The sorts of reaction were chosen by rule, from the molecule's groups and the face's sites. Each was searched with the potential PET-MAD (PET-MAD-S 1.6, learned from r²SCAN without spin), with D3(BJ) added, from many docked starts at a few sites of each kind and from the lowest poses, by climbing from half-made bonds and by driving them. DFT followed the likeliest paths of the likeliest sorts, going by their tops and by how firmly their products are held. A product is its own path's, and a lower one may lie at another site. A saddle has a negative curvature in DFT, and was followed down on both sides. No barrier was searched for between the gas, the bound state and a path's own start. A lower path, or another reaction altogether, may exist.", "warnings": "The optimiser's points go through the program's interface for dynamics, which can warn of a trajectory's energy whenever the search jumps to an unrelated structure. A real change of electronic state at a given structure shows against its single point, and is then listed as a doubt.", "states": "All of these are r²SCAN+rVV10's, unless a key names another method. An atom's number is its place in the cell, and a bonded neighbour is any atom within about 1.3 times the sum of the covalent radii, which at a saddle can be a mere contact. Energies count from the surface before the step, with any arriving gas far away. An imaginary wavenumber is from DFT's curvature along a direction that the optimiser's model gave, so its size is a lower limit. Where a molecule has no bound empty level, its LUMO is a state of its box. A d band's centre is taken from 10 eV below the Fermi level to 5 eV above. The dipole is the whole cell's, and is positive where its positive end is on top. Lists of vibrations hold the other atoms still, and so can give a smaller imaginary one. Positions are those of the molecule and the atoms that hold it, with the vacuum along +z."}, "known_errors": ["This method's transition states missed our check against measurements: r²SCAN+rVV10 put 18 of 19, mostly of small molecules on silicon and metals, lower against the gas than experiments do, and was off by 0.38 eV on average (76% of their mean size, or 3.7 decades in a rate at 250 °C), and rev-vdW-DF2 by 0.30 eV (59%). A second check judged r²SCAN+rVV10's mean errors by pass marks that we fixed beforehand. Its measurements are mostly of small molecules, and its desorptions mostly of weakly bound ones, near 200 K. The 55 free-energy barriers to desorption from metals were 22% off, mostly too high, which passes, but is no better than guessing one value for all (rev-vdW-DF2 was 30% off, mostly too low, and misses). Without Au and Ag r²SCAN+rVV10's error is 32%, which would miss. The 31 on bare oxides and graphite were 18% off, which passes (rev-vdW-DF2 was 29% off, and misses). The 20 prefactors of desorption were 1.5 decades off, mostly too high, which only just passes, but is no better than guessing one value for all. The 16 free-energy barriers to a first reaction on metals were 26% off, mostly too low, which misses (rev-vdW-DF2 was 26% off, mostly too low, and misses). The 14 free-energy barriers to a layer's decomposition on metals were 51% off, mostly too high, which misses, and is no better than guessing one value for all (rev-vdW-DF2 was 50% off, and misses). The worst was four times too high, in a perfect layer that left its fragments no free site, and 3 more layers gave no value. The 10 chances that a precursor reacts at a collision were 4.2 decades off, too high in 8, which misses, and is no better than guessing one value for all (rev-vdW-DF2 was 4.0 decades off, too high in 8, and misses). About half of those references are our estimates from the dose that saturates a face, whereas the calculation is for its best site. The 12 chances that H₂ or CH₄ reacts at a collision with a metal were 1.6 decades off, too high in 12, which passes (rev-vdW-DF2 was 1.0 decades off, too high in 10, and passes). The 43 full layers' densities were 27% off, which misses. On metals the outcome was right for 42 of 43 molecules that react on heating, and 18 of 27 that leave whole, which misses. Another 5 of its slowest cases hadn't ended. No rate was checked for a precursor of Mo, Ru or Hf, on a native oxide, or for any precursor on a layer.", "In r²SCAN+rVV10, 39 bound states moved by 0.02 eV on average (1% of the binding), and by 0.2 eV at most. The tops of 34 fastest reactions moved by 0.11 eV (11% of the barrier): four were lower by 0.1 to 0.5 eV, and three were higher, the worst by 0.8 and 1.2 eV. Once a slower reaction's top fell by 0.5 eV, which made it the fastest. Both searches share their potentials and their rules for sites, so they can miss the same path.", "Outside the rates, energies are electronic ones, extrapolated to no smearing, with no zero-point, thermal or entropy terms and no spin–orbit coupling. They hold for this slab and coverage, and the slab's size wasn't varied for this case.", "The face is one ideal slab, without steps, defects or impurities other than any that its description names, and it carries one such molecule in each cell.", "These are calculated steps on ideal slabs, and no forecast of whether or where a film grows, even where the methods agree. A rule that we built on such steps called 22 of 50 published cases of selective deposition rightly (44%), where always saying “no selectivity” gets 25."], "binding": {"value": {"quantity": "adsorption energy, which is negative where it binds. With its sign turned it's the barrier to desorption, if none lies in the way of adsorption", "eV": {"r²SCAN+rVV10": -0.83, "optB88-vdW": -0.7, "rev-vdW-DF2": -0.59, "RPBE": 0.27}, "agreement": "The slab's 3 methods with dispersion agree on the sign, and span 0.24 eV, or 29% of r²SCAN+rVV10's value. RPBE, without dispersion, has the opposite sign to r²SCAN+rVV10."}, "relaxed_poses_above_the_lowest_in_r²SCAN+rVV10_eV": "0.00, 0.00, 0.00, 0.00, 0.00, 0.03. These are the relaxations' own energies, before any search for a lower magnetic state.", "held_by": "1 bond between its O and the face's Cu", "shortest_distances_Å": {"its O to the face's Cu": 2.08}, "states": {"the surface alone": {"bonded_neighbours_Å": {"Cu49": "9 Cu at 2.50 to 2.52", "Cu53": "9 Cu at 2.50 to 2.52"}, "bader_charges_e": {"Cu49": -0.03, "Cu53": -0.03}, "work_function_eV": 4.93, "d_band_centres_from_the_fermi_level_eV": {"Cu49": -2.64, "Cu53": -2.64}, "dipole_e_Å": 0.0}, "the free molecule": {"bonded_neighbours_Å": {"O70": "C69 1.20", "H81": "O71 0.97"}, "bader_charges_e": {"O70": -1.23, "H81": 0.59}, "homo_lumo_gap_eV": {"r²SCAN+rVV10": 5.91}}, "the bound molecule": {"bonded_neighbours_Å": {"Cu49": "O70 2.08, 9 Cu at 2.52 to 2.56", "Cu53": "9 Cu at 2.48 to 2.55", "O70": "C69 1.23, Cu49 2.08", "H81": "O71 0.99"}, "bader_charges_e": {"Cu49": 0.17, "Cu53": -0.06, "O70": -1.25, "H81": 0.58, "sum over the atoms from the gas": -0.04}, "work_function_eV": 3.9, "dipole_e_Å": 0.51}}, "vibrations": {"method": "r²SCAN+rVV10, harmonic, with imaginary wavenumbers written as negative", "moving_atoms": "C5H10O2", "zero_point_energy_less_the_reactants_eV": -0.01, "wavenumbers_per_cm": [3320, 3121, 3112, 3107, 3097, 3097, 3079, 3026, 3020, 3001, 1663, 1513, 1494, 1489, 1477, 1471, 1464, 1422, 1392, 1380, 1365, 1265, 1237, 1215, 1177, 1046, 1037, 964, 951, 942, 868, 775, 748, 633, 580, 528, 379, 371, 354, 289, 280, 265, 247, 200, 124, 89, 56, 48, 24, 16, 11]}, "positions_Å": "Cu49 0.00 5.80 12.23; Cu53 2.53 5.81 12.11; C65 1.90 8.18 16.01; C66 0.70 7.25 16.28; C67 -0.60 8.04 16.26; C68 0.89 6.53 17.62; C69 0.69 6.24 15.15; O70 -0.15 6.26 14.26; O71 1.70 5.39 15.17; H72 1.80 8.67 15.04; H73 2.84 7.64 16.03; H74 1.92 8.96 16.78; H75 -0.59 8.77 17.08; H76 -0.71 8.59 15.32; H77 -1.47 7.40 16.38; H78 1.82 5.96 17.64; H79 0.91 7.27 18.42; H80 0.06 5.84 17.82; H81 1.70 4.87 14.33"}, "reactions": [{"sort": "scission of its O–H bond", "equation": "tBuCOOH → O₂CtBu* + H*, by O–H scission", "reacting_bonds": {"where_the_path's_search_began": "with the molecule's H brought to a Cu atom bonded to nine Cu, and its O to a Cu atom bonded to nine Cu", "bonds_to_break": ["O71–H81"], "pairs_that_the_search_drew_together": ["H81–Cu50", "O70–Cu49"]}, "outcome": "One saddle was found on the path.", "values": [{"quantity": "barrier, from the bound molecule to the highest saddle", "eV": {"r²SCAN+rVV10": 0.65, "optB88-vdW": 0.75, "rev-vdW-DF2": 0.72, "RPBE": 0.96}, "agreement": "The slab's 3 methods with dispersion span 0.10 eV, or 15% of r²SCAN+rVV10's value."}, {"quantity": "energy of the highest saddle, from the reactants apart", "eV": {"r²SCAN+rVV10": -0.18, "optB88-vdW": 0.05, "rev-vdW-DF2": 0.13, "RPBE": 1.23}, "agreement": "The slab's 3 methods with dispersion disagree on the sign, and span 0.31 eV, or 172% of r²SCAN+rVV10's value. RPBE, without dispersion, has the opposite sign to r²SCAN+rVV10."}, {"quantity": "reaction energy with all the products on the surface, from the reactants apart", "eV": {"r²SCAN+rVV10": -1.3, "optB88-vdW": -0.96, "rev-vdW-DF2": -0.85, "RPBE": 0.13}, "agreement": "The slab's 3 methods with dispersion agree on the sign, and span 0.45 eV, or 35% of r²SCAN+rVV10's value. RPBE, without dispersion, has the opposite sign to r²SCAN+rVV10."}], "states": [{"state": "the path's start", "is": "a minimum", "energy_eV": -0.83, "lengths_Å": {"O71–H81": 0.99, "H81–Cu50": 2.59, "O70–Cu49": 2.08}, "bonded_neighbours_Å": {"Cu49": "O70 2.08, 9 Cu at 2.52 to 2.57", "Cu50": "9 Cu at 2.48 to 2.55", "O70": "C69 1.23, Cu49 2.08", "O71": "H81 0.99, C69 1.32", "H81": "O71 0.99"}, "bader_charges_e": {"Cu49": 0.18, "Cu50": -0.05, "O70": -1.25, "O71": -1.18, "H81": 0.58, "sum over the atoms from the gas": -0.04}, "work_function_eV": 3.89, "dipole_e_Å": 0.51}, {"state": "the saddle", "is": "a saddle", "energy_eV": -0.18, "lengths_Å": {"O71–H81": 1.44, "H81–Cu50": 1.88, "O70–Cu49": 2.08}, "imaginary_wavenumber_per_cm": 1085, "bonded_neighbours_Å": {"Cu49": "O70 2.08, 9 Cu at 2.48 to 2.61", "Cu50": "9 Cu at 2.48 to 2.60", "O70": "C69 1.29, Cu49 2.08, Cu61 2.20", "O71": "C69 1.25", "H81": "Cu54 1.83"}, "bader_charges_e": {"Cu49": 0.2, "Cu50": 0.04, "O70": -1.25, "O71": -1.15, "H81": 0.09, "sum over the atoms from the gas": -0.51}, "work_function_eV": 4.24, "dipole_e_Å": 0.34, "other_bonds_since_the_reactants": "Cu54–H81 and Cu61–O70 formed"}, {"state": "the path's end", "is": "a minimum", "energy_eV": -1.3, "lengths_Å": {"O71–H81": 3.8, "H81–Cu50": 1.73, "O70–Cu49": 3.12}, "bonded_neighbours_Å": {"Cu49": "H81 1.72, 9 Cu at 2.48 to 2.58", "Cu50": "H81 1.73, 9 Cu at 2.48 to 2.56", "O70": "C69 1.27, Cu64 1.95", "O71": "C69 1.26, Cu52 1.97", "H81": "Cu49 1.72, Cu50 1.73, Cu54 1.74"}, "bader_charges_e": {"Cu49": 0.12, "Cu50": 0.08, "O70": -1.23, "O71": -1.23, "H81": -0.3, "sum over the atoms from the gas": -0.95}, "work_function_eV": 4.45, "dipole_e_Å": 0.25, "other_bonds_since_the_reactants": "Cu49–H81, Cu52–O71, Cu54–H81 and Cu64–O70 formed"}], "vibrations_at_its_top": {"method": "r²SCAN+rVV10, harmonic, with imaginary wavenumbers written as negative", "moving_atoms": "C5H10O2", "zero_point_energy_less_the_reactants_eV": -0.23, "wavenumbers_per_cm": [3122, 3100, 3097, 3095, 3094, 3071, 3026, 3017, 2994, 1537, 1509, 1492, 1488, 1476, 1468, 1463, 1421, 1386, 1376, 1342, 1245, 1229, 1214, 1048, 1035, 962, 949, 944, 937, 852, 781, 773, 604, 580, 532, 394, 375, 366, 305, 284, 274, 245, 213, 152, 122, 96, 72, 41, 23, -12, -1086]}, "positions_Å": {"the saddle": "Cu49 0.02 5.85 12.20; Cu50 -1.25 8.06 12.12; Cu54 1.23 8.02 12.17; Cu61 -2.57 5.83 12.16; C65 -3.33 6.71 15.77; C66 -2.01 5.97 16.03; C67 -2.28 4.47 16.16; C68 -1.33 6.52 17.28; C69 -1.14 6.24 14.81; O70 -1.20 5.42 13.83; O71 -0.43 7.28 14.77; H72 -3.84 6.32 14.88; H73 -3.16 7.78 15.62; H74 -3.99 6.58 16.63; H75 -2.89 4.29 17.04; H76 -2.80 4.08 15.29; H77 -1.35 3.91 16.27; H78 -1.15 7.59 17.20; H79 -1.98 6.34 18.15; H80 -0.38 6.02 17.47; H81 -0.01 7.49 13.41", "the path's end": "Cu49 -0.01 5.87 12.14; Cu50 -1.27 8.00 12.19; Cu52 1.28 3.63 12.23; Cu54 1.25 8.00 12.19; Cu64 -1.29 3.63 12.21; C65 -0.67 5.49 16.47; C66 -0.07 4.09 16.26; C67 -0.99 3.03 16.88; C68 1.32 4.01 16.87; C69 -0.03 3.86 14.75; O70 -1.14 3.78 14.15; O71 1.10 3.80 14.18; H72 -1.67 5.55 16.04; H73 -0.04 6.26 16.01; H74 -0.74 5.70 17.54; H75 -1.07 3.21 17.96; H76 -1.99 3.07 16.44; H77 -0.59 2.02 16.73; H78 1.98 4.77 16.45; H79 1.25 4.18 17.95; H80 1.78 3.03 16.70; H81 -0.01 7.28 13.13"}}, {"sort": "scission of one of its C–H bonds", "equation": "tBuCOOH → C₅H₉O₂* + H*, by C–H scission", "reacting_bonds": {"where_the_path's_search_began": "at a C bonded to one C and three H, over one Cu atom", "bonds_to_break": ["C65–H72"], "pairs_that_the_search_drew_together": ["H72–Cu60", "C65–Cu60"]}, "outcome": "One saddle was found on the path. The product has a lower form, which a learned potential found and DFT relaxed, and the way to it wasn't calculated. The reaction energy is that form's.", "values": [{"quantity": "barrier, from the bound molecule to the highest saddle", "eV": {"r²SCAN+rVV10": 1.59, "optB88-vdW": 1.76, "rev-vdW-DF2": 1.68, "RPBE": 2.14}, "agreement": "The slab's 3 methods with dispersion span 0.17 eV, or 11% of r²SCAN+rVV10's value."}, {"quantity": "energy of the highest saddle, from the reactants apart", "eV": {"r²SCAN+rVV10": 0.76, "optB88-vdW": 1.06, "rev-vdW-DF2": 1.09, "RPBE": 2.41}, "agreement": "The slab's 3 methods with dispersion agree on the sign, and span 0.33 eV, or 43% of r²SCAN+rVV10's value. RPBE, without dispersion, has the same sign as r²SCAN+rVV10."}, {"quantity": "reaction energy with all the products on the surface, from the reactants apart", "eV": {"r²SCAN+rVV10": -0.01, "optB88-vdW": 0.41, "rev-vdW-DF2": 0.46, "RPBE": 1.84}, "agreement": "The slab's 3 methods with dispersion lie on both sides of zero, and span 0.47 eV."}], "states": [{"state": "the saddle", "is": "a saddle", "energy_eV": 0.76, "lengths_Å": {"C65–H72": 1.75, "H72–Cu60": 1.6, "C65–Cu60": 2.18}, "imaginary_wavenumber_per_cm": 945, "bonded_neighbours_Å": {"Cu60": "H72 1.60, C65 2.18, 9 Cu at 2.52 to 2.62", "C65": "H74 1.09, H73 1.09, C66 1.54, Cu60 2.18", "H72": "Cu60 1.60"}, "bader_charges_e": {"Cu60": 0.17, "C65": -0.19, "H72": -0.12, "sum over the atoms from the gas": -0.31}, "work_function_eV": 3.85, "dipole_e_Å": 0.53, "other_bonds_since_the_reactants": "Cu59–O70 formed"}, {"state": "the settled product", "bonded_neighbours_Å": {"Cu60": "H72 1.74, 9 Cu at 2.47 to 2.56", "C65": "H74 1.10, H73 1.10, C66 1.56, Cu64 2.03", "H72": "Cu56 1.73, Cu55 1.73, Cu60 1.74"}, "bader_charges_e": {"Cu60": 0.14, "C65": -0.25, "H72": -0.31}, "work_function_eV": 4.05, "dipole_e_Å": 0.44}]}], "rates": {"about": "Rates are by transition-state theory, from each named method's energies on r²SCAN+rVV10's structures, with a value for each temperature. The spread is the range of the methods' logarithms. rev-vdW-DF2 and optB88-vdW are close kin, so their agreement shows little. Gases are ideal, with their translation, rigid rotation, symmetry number and spin. Calculated vibrations are r²SCAN+rVV10's harmonic ones, of the whole molecule and of the surface's light atoms that it engages. A small imaginary one counts as real, and any under 50 cm⁻¹ is raised to that. Estimated vibrations come from a rule of ours, which turns a gas's rigid motions into soft vibrations and is fitted to calculated ones, so their prefactors are only typical ones. On 919 calculated states, most of them outside that fit, it misses the free energy's thermal part by 12% on average (about 13-fold in a rate at 280 °C), and by far more with bulky ligands, so it's shifted to match a like calculated state where there is one. Every site is taken to cover 0.2 nm², to match the calculated one, to ignore its neighbours and to trap each molecule that strikes it while it's empty. Desorption follows from that by detailed balance. “At once” marks a constant over kT/h, about 10¹³ s⁻¹, where this theory fails and no spread is given. A reaction's rate is how fast an unreacted site is converted for good, if that were its only reaction. A product can fall back until its by-product leaves, or until a further step uses it up, which is assumed to take a second. Only the time that a site spends unreacted is counted, so a rate can exceed that step's. An H atom that splits off an arriving molecule on a metal is assumed not to return. The rate includes the wait for a molecule, so it can't exceed the collisions, and methods that all reach that limit may still differ on the barrier. Tunnelling, other conformers and a weakly bound molecule's free gliding are left out, so the spread isn't the whole error. These are single steps on an ideal face, and not rates of growth.", "celsius": [150, 250, 350, 450], "gas_pressure_Pa": 10, "log10_collisions_with_a_site_per_second": [4.4, 4.4, 4.3, 4.3], "the_whole_molecule": {"vibrations": "calculated", "entropy_of_adsorption_J_per_mol_K_at_250_C_and_1_bar": -167, "desorption": {"log10_prefactor_per_second_at_250_C": 16.8, "arrhenius_activation_energy_eV_at_250_C": {"r²SCAN+rVV10": 0.75, "rev-vdW-DF2": 0.51, "optB88-vdW": 0.62}, "log10_rate_constant_per_second": {"r²SCAN+rVV10": [7.9, 9.6, 10.8, 11.6], "rev-vdW-DF2": [10.8, 12.0, 12.7, "at once"], "optB88-vdW": [9.5, 10.9, 11.8, 12.5], "spread": [2.9, 2.4, 1.9, null]}}, "log10_share_of_sites_taken_if_it_did_not_react": {"r²SCAN+rVV10": [-3.5, -5.3, -6.4, -7.3], "rev-vdW-DF2": [-6.4, -7.6, -8.4, -9.0], "optB88-vdW": [-5.1, -6.5, -7.5, -8.2], "spread": [2.9, 2.3, 2.0, 1.7]}}, "reactions": [{"equation": "tBuCOOH → O₂CtBu* + H*, by O–H scission", "note": "By r²SCAN+rVV10 at 150 °C its H could return within a second, so its rate holds only if that H is carried off.", "vibrations": "calculated", "over_its_transition_state_from_the_bound_molecule": {"log10_prefactor_per_second_at_250_C": 12.8, "arrhenius_activation_energy_eV_at_250_C": {"r²SCAN+rVV10": 0.46, "rev-vdW-DF2": 0.54, "optB88-vdW": 0.57}, "log10_rate_constant_per_second": {"r²SCAN+rVV10": [7.3, 8.4, 9.1, 9.6], "rev-vdW-DF2": [6.5, 7.7, 8.5, 9.1], "optB88-vdW": [6.1, 7.4, 8.3, 8.9], "spread": [1.2, 1.0, 0.8, 0.7]}}, "log10_reverse_rate_constant_per_second": {"r²SCAN+rVV10": [0.9, 3.3, 5.0, 6.2], "rev-vdW-DF2": [2.4, 4.6, 6.0, 7.1], "optB88-vdW": [2.1, 4.3, 5.8, 6.9], "spread": [1.5, 1.3, 1.0, 0.9]}, "log10_chance_that_a_colliding_molecule_reacts_before_it_leaves": {"r²SCAN+rVV10": [-0.6, -1.3, -1.7, -1.9], "rev-vdW-DF2": [-4.3, -4.3, -4.2, -4.1], "optB88-vdW": [-3.4, -3.5, -3.6, -3.6], "spread": [3.7, 3.0, 2.5, 2.2]}, "log10_rate_per_site_per_second_if_it_were_the_only_reaction": {"r²SCAN+rVV10": [3.8, 3.1, 2.7, 2.4], "rev-vdW-DF2": [0.1, 0.1, 0.1, 0.2], "optB88-vdW": [1.0, 0.8, 0.7, 0.7], "spread": [3.7, 3.0, 2.6, 2.2]}}, {"equation": "tBuCOOH → C₅H₉O₂* + H*, by C–H scission", "note": "By r²SCAN+rVV10 at 150 °C its H could return within a second, so its rate holds only if that H is carried off.", "vibrations": "calculated and estimated", "over_its_transition_state_from_the_bound_molecule": {"log10_prefactor_per_second_at_250_C": 12.8, "log10_rate_constant_per_second": {"r²SCAN+rVV10": [-3.9, -0.7, 1.5, 3.1], "rev-vdW-DF2": [-5.0, -1.6, 0.7, 2.4], "optB88-vdW": [-5.9, -2.4, 0.1, 1.9], "spread": [2.0, 1.7, 1.4, 1.2]}}, "log10_rate_per_site_per_second_if_it_were_the_only_reaction": {"r²SCAN+rVV10": [-7.4, -6.0, -5.0, -4.2], "rev-vdW-DF2": [-11.4, -9.2, -7.7, -6.5], "optB88-vdW": [-11.0, -8.9, -7.4, -6.3], "spread": [4.0, 3.2, 2.7, 2.3]}}]}, "run_times": ["placing of the adsorbate's starts, by geometry alone: 4 s on 4 vCPUs (Intel Xeon).", "relaxations with a learned potential, and not DFT, 2 runs (81 atoms): 1 to 25 s each on one shared H100.", "anneals by molecular dynamics, and relaxations with a learned potential, and not DFT, 3 runs (81 atoms): 15 to 41 s each on one shared H100.", "search for poses with the learned potential PET-MAD-S 1.6.0 and D3 (81 atoms): 929 s on 16 vCPUs (Intel Xeon).", "r²SCAN+rVV10 relaxation, with the learned potential PET-MAD choosing the steps, 9 runs (64 to 81 atoms): 77 to 635 s each on 16 vCPUs (AMD EPYC, Intel Xeon).", "r²SCAN+rVV10 single point, with a search for lower electronic states, 10 runs (64 to 81 atoms): 531 to 1,480 s each on 16 vCPUs (AMD EPYC, Intel Xeon).", "r²SCAN+rVV10 relaxation of a molecule in the DFT code, with the learned potential PET-MAD choosing the steps (17 atoms): 30 s on 8 vCPUs (AMD EPYC).", "r²SCAN+rVV10 single point of a molecule in the DFT code, with a search for lower electronic states (17 atoms): 34 s on 8 vCPUs (AMD EPYC).", "search for the step's paths with the learned potential PET-MAD and D3(BJ), 2 runs (81 atoms): 1,924 to 2,862 s each on 16 vCPUs (AMD EPYC).", "r²SCAN+rVV10 search for saddles and their ends in the DFT code, with the learned potential PET-MAD choosing the steps, 2 runs (81 atoms): 3,627 to 5,296 s each on 16 vCPUs (AMD EPYC).", "rev-vdW-DF2 single point of a molecule in the DFT code, with a search for lower electronic states (17 atoms): 20 s on 8 vCPUs (AMD EPYC).", "optB88-vdW single point of a molecule in the DFT code, with a search for lower electronic states (17 atoms): 22 s on 8 vCPUs (AMD EPYC).", "RPBE single point of a molecule in the DFT code, with a search for lower electronic states (17 atoms): 13 s on 8 vCPUs (AMD EPYC).", "rev-vdW-DF2 single point, with a search for lower electronic states, 3 runs (64 to 81 atoms): 202 to 711 s each on 16 vCPUs (AMD EPYC).", "optB88-vdW single point, with a search for lower electronic states, 3 runs (64 to 81 atoms): 211 to 513 s each on 16 vCPUs (AMD EPYC).", "RPBE single point, with a search for lower electronic states, 3 runs (64 to 81 atoms): 207 to 456 s each on 16 vCPUs (AMD EPYC).", "rev-vdW-DF2 single points on 3 structures in the DFT code, with a search for lower electronic states, 2 runs (81 atoms): 1,536 to 2,450 s each on 16 vCPUs (AMD EPYC, Intel Xeon).", "optB88-vdW single points on 3 structures in the DFT code, with a search for lower electronic states, 2 runs (81 atoms): 1,236 to 1,827 s each on 16 vCPUs (AMD EPYC).", "RPBE single points on 3 structures in the DFT code, with a search for lower electronic states, 2 runs (81 atoms): 1,218 to 1,353 s each on 16 vCPUs (AMD EPYC).", "r²SCAN+rVV10 force constants by finite differences in the DFT code, 6 runs (81 atoms): 2,622 to 3,655 s each on 16 vCPUs (AMD EPYC).", "r²SCAN+rVV10 force constants by finite differences in the DFT code (17 atoms): 604 s on 8 vCPUs (AMD EPYC)."]}